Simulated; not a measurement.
{"formula": "Ag5Al2", "space_group": "Immm", "property": "electric field gradients and quadrupole couplings", "method": {"name": "r²SCAN", "program": "dft", "known_error": "In our tests on 74 crystals, 83 quadrupole couplings of various elements lay typically 10% from the measured ones, and within 25% four times in five, though small ones can be far off."}, "notes": ["The gradients are for atoms at rest. Vzz is the tensor's principal value of largest size. A coupling is the size of eQVzz/h, for the isotope's tabulated quadrupole moment Q (Stone, IAEA, INDC(NDS)-0833, 2021). A site's number counts its element's sites in the structure's order."], "caution": "Some of these results are doubtful; see the notes after them.", "values": {"sites": {"Ag1": {"Vzz_1e21_V_per_m2": -1.64, "asymmetry": 0.76}, "Ag2": {"Vzz_1e21_V_per_m2": 1.43, "asymmetry": 0.21}, "Ag3": {"Vzz_1e21_V_per_m2": -1.35, "asymmetry": 0.0}, "Al": {"Vzz_1e21_V_per_m2": -0.09, "asymmetry": 0.6, "Vzz_axis": "along a (towards a neighbouring Al)", "isotope": "27Al", "quadrupole_coupling_size_MHz": 0.305, "highest_NQR_line_MHz": 0.086}}}, "structure": {"cell": {"a": 2.883, "b": 4.006, "c": 20.222}, "sites": [["Ag", "2a", 0, 0, 0], ["Ag", "4i", 0, 0, 0.1393], ["Ag", "4i", 0, 0, 0.2866], ["Al", "4i", 0, 0, 0.4271]], "relaxed_in": "r²SCAN", "starting_structure": "a calculated one from the Alexandria database"}, "ground_state": {"method": "r²SCAN", "program": "dft", "energy_above_hull_meV_per_atom": 53, "magnetic_order": "none"}, "notes_on_the_results": {"notes": ["At Al, a coarser mesh of k-points changes the gradient by 28%.", "By Löwdin's projections, Al's p orbital along the axis of Vzz holds 0.82 electrons, and the two across it 0.90 each on average. These counts move charge from anions to cations, so they compare only between sites with like neighbours, and to about 0.03 electron. In our tests an imbalance of under 0.2 electron followed the gradient poorly.", "At Ag1, Ag2 and Ag3, a coarser mesh of k-points may change the gradient by up to a quarter, or by 0.04 × 10²¹ V/m² where it is small.", "The remaining notes are on the crystal's structure and ground state.", "Another structure of this formula, one from Alexandria in space group C2/c, lies 33 meV per atom below the crystal."]}, "run_times": {"this_property": ["r²SCAN single point with electric field gradients, 2 runs (7 atoms): 12 s (1,536 k-points) and 20 s (3,136 k-points) on 16 vCPUs (Intel Xeon).", "r²SCAN single point (7 atoms, 784 k-points): 39 s on 4 vCPUs (Intel Xeon).", "Together these used 11 vCPU-minutes."]}}